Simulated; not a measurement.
{"formula": "CaMg3(CO3)4", "space_group": "R32", "property": "point defect", "of": {"defect": "interstitial O"}, "method": {"name": "HSE06 supercell at one k-point, with the atoms held where r²SCAN left them after a search in PBEsol, and corrected for its size", "program": "VASP 6.6.1, with our DFT code for the band gap and the permittivities, and pydefect 0.10.1 for the correction", "known_error": "This sort of defect wasn't checked systematically, but donors' levels deeper than 0.1 eV were 0.3 eV from measured ones on average, and anion vacancies' 0.5 eV."}, "notes": ["Charges from 0 to −2 were calculated, in a supercell of 80 atoms whose images lie 9.5 Å apart. There, at one mean-value k-point, away from Γ, VASP relaxed nine defect structures with PBEsol, and then, with r²SCAN, the best at each charge that the defect held. A relaxation stops, often at its first step in the second functional, once it is predicted to gain under 4 meV more in the first or 8 meV in the second, and that gain is counted. One that runs out of steps may have up to 50 meV left. The size correction (after Kumagai and Oba) uses a static permittivity of 7.8 to 8.5 by axis.", "Each charge's spin was chosen at a k-point that splits degenerate levels, and in PBEsol unless another came close there, so a higher one may be the true one. Only its likeliest places were calculated, so a lower one may have been missed. Only the nearest neighbours are listed, so longer bonds may be left out.", "The remaining notes are on the crystal's structure and ground state.", "The gap in r²SCAN is typically 20 to 30% too narrow, by our tests."], "caution": "Some of these results are doubtful; see the notes after them.", "structure": {"cell": {"a": 9.507, "c": 7.773}, "sites": [["Ca", "3a", 0, 0, 0], ["Mg", "9d", 0.5438, 0, 0], ["C", "3b", 0, 0, 0.5], ["C", "9e", 0.4553, 0, 0.5], ["O", "9e", 0.5909, 0, 0.5], ["O", "9e", 0.8649, 0, 0.5], ["O", "18f", 0.0106, 0.2088, 0.1826]], "relaxed_in": "r²SCAN", "starting_structure": "a measured one from the Crystallography Open Database"}, "values": {"host_band_gap_eV": 7.04, "stable_charges": [0, -1, -2], "further_charges_may_be_stable": true, "transition_levels": [{"charges": "0/-1", "above_valence_band_eV": 2.6, "below_conduction_band_eV": 4.43}, {"charges": "-1/-2", "above_valence_band_eV": 3.18, "below_conduction_band_eV": 3.85}]}, "ground_state": {"method": "r²SCAN", "program": "our DFT code", "energy_above_hull_meV_per_atom": 5, "magnetic_order": "none"}, "notes_on_the_results": {"notes": ["VASP then ran HSE06 on three of the defect's structures and on the perfect cell, with the atoms held. Those are the states that were stable in r²SCAN or might become so, and the hybrid hasn't tested any other charge. The valence-band top is the perfect cell's highest level, moved by r²SCAN's step from its k-point to the true top, and the gap of 7.0 eV is HSE06's by our DFT code.", "As the Fermi level rises through the gap, the defect's charge goes from 0 to −1, then −2. (0/−1) lies 2.60 eV above the valence-band top and 4.43 eV below the conduction-band bottom. (−1/−2) lies 3.18 eV above the valence-band top and 3.85 eV below the conduction-band bottom. No positive state was found to be stable in the gap.", "Counting from the valence-band top, the study from r²SCAN's energies, in the same gap, has (0/−1) at 2.37 eV; (−1/−2) at 3.25 eV.", "At a charge of −2, it has 1 C at 1.40 Å and 1 Mg at 1.96 Å, and one O atom has moved 1.1 Å away from it. At a charge of −1, with one unpaired electron and 93% of the atoms' spin on two O, it has 1 C at 1.43 Å and 1 Mg at 2.02 Å, and one O atom has moved 1.0 Å away from it. At a charge of 0, it has 1 C at 1.33 Å and 1 O at 1.43 Å, and 2 O atoms have moved 0.6 to 0.8 Å away from it.", "At a charge of 0, HSE06 leaves a force of 0.7 eV/Å, net of any in the perfect cell, on an atom, so that state might gain up to some tenths of an eV by relaxing.", "No run was made at a positive charge, since the search stops where PBEsol shows no level of the defect's own for more holes, so such a state isn't ruled out.", "HSE06 often makes so wide a gap too narrow, by a few tenths of an eV or, in the widest, by over 2 eV, so levels may lie further from one edge or both than is given, and one just inside the true gap may be missed."]}, "run_times": {"this_property": ["Our DFT code, r²SCAN single point (20 atoms, 54 k-points): 12 s on 4 vCPUs (AMD EPYC).", "Our DFT code, HSE06 single point with band energies (20 atoms, 3×3×3 k-mesh, bands at 4 k-points): 36 s on 16 vCPUs (AMD EPYC).", "Our DFT code, r²SCAN single point with band energies (20 atoms, 100 k-points, bands at 4 k-points): 14 s on 4 vCPUs (AMD EPYC).", "Our DFT code, r²SCAN DFPT Γ-point phonons, permittivity and Born charges with their ground state (20 atoms, 54 k-points, further k-points of its own for the field's response): 31 s on 16 vCPUs (AMD EPYC).", "pydefect, finite-size charge corrections, 8 runs: 2 to 3 s each on 4 vCPUs, summing to 18 s.", "Its runs, timed or not, include those on the perfect crystal, and the semilocal search for the defect's structures."]}}